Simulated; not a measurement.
{"fragment": "Si3H8", "formula": "Si3H8", "covered_by": "O*, 23 in the cell, or 17.0 a nm²", "face": "Mo₃Si(110)", "about": "Part of a network of reactions for the thermal atomic layer deposition of Mo3Si on itself. The slab was cut from the crystal at rev-vdW-DF2's lattice (a = 4.891 Å), and is 6.7 Å thick, with its lowest 44% of atoms held and Si outermost. In rev-vdW-DF2 it had the lowest surface energy of 15 endings of 5 low-index faces that aren't polar, each in its smallest cell, at chemical potentials midway between those of the film's equilibria with its two neighbouring solids. In rev-vdW-DF2's tests of this slab with Cl, CO and an adatom, a finer k-mesh than the energies' moved an energy of adsorption by up to 0.008 eV (0.5%), a wider cell (where the site was the same) by 0.005 eV (0.3%), and more held layers by 0.05 eV (3.1%), where the percentages are of those energies' mean size.", "method": "Plane-wave PAW DFT in our DFT code. rev-vdW-DF2 made the structures and vibrations, from starts that learned potentials proposed, and r²SCAN+rVV10, optB88-vdW and RPBE are single points on those structures. optB88-vdW is close kin to rev-vdW-DF2, so their agreement shows little. RPBE has no dispersion, so it binds large fragments too weakly, to the slab and to each other. A star marks what is adsorbed. Energies are electronic, with no zero-point energy unless they say so. PET-MAD ran with D3 dispersion. The slab is Mo48Si24, with its lowest 32 atoms held, in a cell of 1.35 nm² by 25 Å, with a dipole correction. Its k-mesh is 2×2 shifted for structures and 3×3 shifted for energies, which are extrapolated from a Gaussian smearing of 0.2 eV. Each energy had a search for lower electronic states. rev-vdW-DF2's also tested for a magnet, and the other methods have spin only where it found one. In a bond or a structure the slab's atoms are marked (s) and the layer's (l), and z is from the slab's highest atom under the layer alone. Atoms count as bonded within 1.22 times the sum of their covalent radii plus 0.1 Å, and hollows of different stacking aren't told apart. Wavenumbers are with the slab held still, so by the reduced mass the stretch of a bond to one of its atoms is too low, by up to about half where that atom is much the lighter. The layer is held still too, so the stretch of a heavy atom's bond to one of its light atoms can be several times too low. The layer's copies are spectators, and whatever the equation names is added to them. Every structure has that same count, which stay whole on the slab but are arranged anew, and its energy is taken against the layer alone, as its own search arranged it, which needn't be the lowest way. What is added can squeeze the spectators into the rest of a small cell, which can cost more than on a wide face at this coverage. Only a metal atom that is added, bare or in a complex, may bond to spectators, and not if one of its ligands is their like. Any other bond to one counts as another species, and so as another step. Whether such a layer would form, or last at a process's temperature, isn't tested here.", "the_layer_alone_in_rev-vdW-DF2": {"copies_by_their_bonds": {"O to 2 Mo and 1 Si": 15, "O to 1 Mo and 1 Si": 3, "O to 2 Si": 2, "O to 1 Mo and 2 Si": 1, "O to 4 Mo and 1 Si": 1, "O to 3 Mo and 1 Si": 1}, "copies_under_a_slab_atom": 3, "it_rebuilds_the_face": "It moves atoms of the slab by up to about 1.2 Å."}, "known_errors": ["Against 9 binding energies of H, O and small molecules on Ru, Rh and Ir, derived from measurements, the mean absolute error was 0.33 eV (29% of the mean size) in rev-vdW-DF2, 0.49 (43%) in r²SCAN+rVV10, 0.33 (29%) in optB88-vdW and 0.29 (25%) in RPBE. In rev-vdW-DF2, all of them were too strong. RPBE's error is mostly that of NH₃ and two alkanes, which it binds too weakly or not at all. In rev-vdW-DF2, 7 differences between them of over 0.2 eV (0.61 on average) were 25% off, and 100% had the right sign. So rev-vdW-DF2 missed our pass mark (0.2 eV and 25%, with differences under 50% off and 85% right in sign). Trends between faces are barely tested. No measured case had a halogen, a precursor or a large ligand, or was on Mo or a compound.", "That check is of clean faces. Among spectators only two values were checked, water's binding among O on Ru and CO's barrier to burning among O on Rh (with 0.44 of a layer, against the measured 0.5), and the mean absolute error was 0.18 eV (20% of the mean size) in rev-vdW-DF2, 0.33 (37%) in r²SCAN+rVV10, 0.18 (21%) in optB88-vdW and 0.27 (30%) in RPBE. These are too few for a pass.", "A lower arrangement may exist. A fragment that is no step's reactant has seldom had such a start.", "Of 161 random states and tops on covered faces, a search twice as long from another seed found one lower by over 0.1 eV for 29 (18%), by 1.12 eV at most, and only a higher one for 25. It found one for 1 of the 2 that had none.", "In 14 random cases with no spin in the narrower cells, VASP's r²SCAN+rVV10 gave the saddles' heights over their two ends within 0.008 eV of this program's on average (1.0% of their mean size), and 0.04 eV at worst."], "search": "The learned potential PET-MAD relaxed 112 starts, and then 160 changes to the lowest. The starts brought the free molecule down onto the layer or into a hole in it, or took its poses from the clean face, so a lower form may lie behind a barrier. Some were set aside, as two spectators came within bonding distance (32 starts); it bonded to a spectator (14 starts); one of the slab's atoms left its site (13 starts); it broke up (1 start). Another learned potential relaxed the lowest again. DFT relaxed 6 of the proposed structures.", "reaction": "Si3H8(g) → Si3H8*", "its_energy_eV": {"covered": {"rev-vdW-DF2": -0.65, "r²SCAN+rVV10": -0.67, "optB88-vdW": -0.81, "RPBE": 0.28, "range": "1.09 eV, 181% of their mean size (0.16 eV without RPBE)", "signs": "differ, but only by RPBE's"}, "clean": {"rev-vdW-DF2": -2.16, "r²SCAN+rVV10": -2.26, "optB88-vdW": -1.95, "RPBE": -0.95}}, "rise_from_the_clean_face_eV": {"rev-vdW-DF2": 1.51, "r²SCAN+rVV10": 1.59, "optB88-vdW": 1.14, "RPBE": 1.23, "range": "0.45 eV, 33% of their mean size (0.45 eV without RPBE)", "signs": "agree"}, "in_rev-vdW-DF2": {"bonded": "H to 1 Si", "bonded_on_the_clean_face": "Si to 1 Mo; H to 1 Mo (×3); Si to 2 Mo and 2 Si", "bonds_to_the_slab_Å": {"H3–Si(s)": [1.87]}, "own_bonds_Å": {"Si1–H2": 1.49, "Si1–H3": 1.53, "Si1–H4": 1.49, "Si1–Si5": 2.35, "Si5–H6": 1.49, "Si5–H7": 1.5, "Si5–Si8": 2.36, "Si8–H9": 1.49, "Si8–H10": 1.5, "Si8–H11": 1.49}, "bader_charge_e": 0.12, "bader_charges_e": {"Si1": 1.73, "Si5": 1.41, "Si8": 2.04}, "work_function_eV": {"the_layer_alone": 6.46, "with_it": 5.87}, "wavenumbers_cm-1": "37 48 51 77 90 109 155 174 312 366 383 431 453 493 550 581 667 676 820 851 891 899 918 920 926 2009 2125 2138 2159 2162 2166 2169 2191", "to_the_nearest_spectators_Å": ["H3–O(l) 2.33", "H3–O(l) 2.50", "H6–O(l) 2.80"], "structure_Å": "Si1 0.00 0.00 2.85; H2 0.17 1.38 2.32; H3 0.63 -0.92 1.80; H4 0.90 -0.22 4.03; Si5 -2.20 -0.73 3.22; H6 -3.11 -0.01 2.27; H7 -2.52 -0.25 4.60; Si8 -2.37 -3.07 3.06; H9 -1.10 -3.64 2.51; H10 -3.51 -3.42 2.15; H11 -2.63 -3.65 4.41; Si(s) 1.47 -1.33 0.19; O(l) 1.17 -2.85 0.62; O(l) 2.93 -0.82 0.82; O(l) -4.54 0.72 -0.03"}, "notes": ["Si3H8* is bound differently on the clean face (Si to 1 Mo; H to 1 Mo (×3); Si to 2 Mo and 2 Si), so the two faces' values are of unlike states."], "doubts": ["Some of these results are doubtful; see the notes after them."], "notes_on_the_results": {"doubts": ["Si3H8*, with the layer, moves an atom of the slab by about 1.54 Å, so it doesn't simply lie on the face as that was cut.", "In rev-vdW-DF2 1 of 6 starts of Si3H8* didn't stay as they were. The lowest of those moved an atom of the surface by 1.9 Å, 0.44 eV above the given state.", "On PET-MAD 43 of 112 starts of Si3H8* broke up, so it may split where it reaches the slab, as most of those starts put it in a ready hole in the layer. Its state is only the lowest that stayed whole.", "On PET-MAD 9 of 48 starts of Si3H8* on the clean face broke up, so it may split as it lands. Its state is only the lowest that stayed whole."]}, "run_times": ["a search for a fragment's layers with the learned potential PET-MAD (104 atoms): 3,660 s on 16 vCPUs (AMD EPYC).", "anneals by molecular dynamics, and relaxations with a learned potential, and not DFT (95 atoms): 125 s on one shared H100.", "relaxations with a learned potential, and not DFT, 2 runs (95 to 106 atoms): 1 to 3 s each on one shared H100.", "rev-vdW-DF2 relaxation of a slab in our DFT code, 11 runs (95 to 106 atoms): 70 to 740 s each on 16 vCPUs (AMD EPYC, Intel Xeon).", "rev-vdW-DF2 single point on a slab in our DFT code, with a search for lower electronic states, 6 runs (95 to 106 atoms): 27 to 1,166 s each on 16 vCPUs (AMD EPYC, Intel Xeon).", "a search for a fragment's poses with the learned potential PET-MAD (83 atoms): 602 s on 16 vCPUs (AMD EPYC).", "a search for a fragment's poses among spectators with the learned potential PET-MAD (106 atoms): 1,934 s on 16 vCPUs (AMD EPYC).", "r²SCAN+rVV10 single point on a slab in our DFT code, with a search for lower electronic states, 3 runs (95 to 106 atoms): 210 to 768 s each on 16 vCPUs (AMD EPYC, Intel Xeon).", "optB88-vdW single point on a slab in our DFT code, with a search for lower electronic states, 3 runs (95 to 106 atoms): 69 to 162 s each on 16 vCPUs (AMD EPYC, Intel Xeon).", "RPBE single point on a slab in our DFT code, with a search for lower electronic states, 3 runs (95 to 106 atoms): 53 to 98 s each on 16 vCPUs (AMD EPYC, Intel Xeon).", "rev-vdW-DF2 force constants of an adsorbate by finite differences in our DFT code, 2 runs (106 atoms): 456 to 1,325 s each on 16 vCPUs (AMD EPYC, Intel Xeon)."]}